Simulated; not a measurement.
{"formula": "LiUVO6", "space_group": "P-1", "property": "spin–orbit splittings at the band edges", "method": {"name": "r²SCAN with spin–orbit coupling", "program": "dft", "known_error": "In our tests on 11 semiconductors with no atom heavier than tellurium, r²SCAN's split-off energies were typically 5% under the measured ones (in Carrier and Wei, arXiv:cond-mat/0403409), while its gaps are usually too narrow, and its spin splittings have had only one test against measurement (Sakano et al., arXiv:1205.3005)."}, "notes": ["The bands, and so the gap, were made self-consistent with spin–orbit coupling, with no atom moved.", "The crystal has an inversion, which with time reversal keeps every level twofold, so no band's spins are split.", "Coordinates of k are in the reciprocal axes of the conventional cell.", "The remaining notes are on the crystal's structure and ground state.", "Where empty 5f levels set the gap, that in r²SCAN can be far narrower than a hybrid functional's, and we haven't tested it against measurement.", "With spin–orbit coupling a gap in r²SCAN is usually too narrow, so it needn't be nearer the real one than the gap without."], "structure": {"cell": {"a": 5.57, "b": 5.497, "c": 9.633, "alpha": 86.75, "beta": 79.38, "gamma": 84.64}, "sites": [["Li", "2i", 0.093, 0.5057, 0.2419], ["U", "1a", 0, 0, 0], ["U", "1h", 0.5, 0.5, 0.5], ["V", "2i", 0.3767, -0.0004, 0.2604], ["O", "2i", 0.1116, 0.7017, 0.064], ["O", "2i", 0.1501, 0.1537, 0.1803], ["O", "2i", 0.2127, 0.4791, 0.6215], ["O", "2i", 0.3019, 0.7187, 0.3376], ["O", "2i", 0.3606, 0.039, 0.8594], ["O", "2i", 0.4218, 0.1794, 0.388]], "relaxed_in": "r²SCAN", "starting_structure": "a guess, made by putting other elements into another crystal's structure, and relaxing or resizing it with learned potentials"}, "values": {"r²SCAN_gap_without_the_coupling_eV": 2.54, "r²SCAN_gap_with_the_coupling_eV": 2.23, "valence_top_at": "zone-boundary point k = (0.5, 0.5, 0)", "conduction_bottom_at": "Γ", "valence_spin_splitting_meV": 0, "valence_spin_splitting_coefficient_α_eV_Å": 0, "conduction_spin_splitting_meV": 0, "conduction_spin_splitting_coefficient_α_eV_Å": 0}, "ground_state": {"method": "r²SCAN", "program": "dft", "energy_above_hull_meV_per_atom": 0, "magnetic_order": "none"}, "notes_on_the_results": {"notes": ["Without the coupling, the valence edge at the zone-boundary point k = (0.5, 0.5, 0) has three levels within 491 meV. With it, the second pair of levels there lies 361 meV lower than the first, and the third 597 meV lower. The closest fit to one threefold level has a split-off energy of 281 meV. That doesn't count as a value, since levels so far apart may be unrelated, and fit by chance.", "Without the coupling, the conduction edge isn't a threefold level that lies clear of the other bands, so it gets no split-off energy."]}, "run_times": {"this_property": ["r²SCAN+SOC single point with band energies (18 atoms, 36 k-points, with a search for the band edges over many further k-points): 26 s on 16 vCPUs (Intel Xeon)."]}}